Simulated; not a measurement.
{"formula": "Ac5Am", "space_group": "Cmmm", "property": "orbital make-up of the electronic states", "method": {"name": "r²SCAN, with Löwdin's projections of the states", "program": "our DFT code", "known_error": "In our tests on 61 crystals, our DFT code and VASP agreed within 0.05 eV on a centre and 1 point on a share nine times in ten, but another choice of orbitals often changes a share by 10 to 60% of itself, and typically moves a centre by 0.1 eV, or by 0.3 for an early metal's d and 0.7 for a metal's p."}, "notes": ["Our DFT code projects the states on free atoms' orbitals, made orthogonal by Löwdin's method, and our own script averages over energy, so counts and shares are approximate.", "A shell's centre is the mean energy of the middle 80% of its filled states, over all its element's atoms, and its marks are the means around their 10% and 90% points. Its count includes its share of the bonds, so a formally empty shell has one too.", "Energies are from the Fermi level, and states are counted down to −12 eV, or −17 for Ac 6d and Am 6d. A shell may have gaps between its marks, so its centre is a mean and needn't be a level. Weight in a distant band can pull a mark far out, and the centre too.", "In reality the 5f states of Am are much changed by spin–orbit coupling and by correlation, which are left out, so their figures are only a rough guide.", "Densities of states are of both spins, and are converged to about 5%, except beside narrow peaks and in dips. Those at the Fermi level are averaged over about 0.1 eV, so beside a steep edge they take in its tail.", "The rest of the states lies in shells that aren't named, such as most elements' outer s, or in no orbital, as between the atoms. Most metals' empty p shells aren't projected on, so their neighbours' counts and shares take in part of that weight.", "The d shells of Ac and Am are wide enough to take in part of the neighbours' states, so their weight in the filled states and at the Fermi level can be too high.", "The f shell of Ac is empty in the free atom, so its count is mixed in from other states, and its weight in the filled states and at the Fermi level depends much on the projection.", "The remaining notes are on the crystal's structure and ground state.", "Nearly all the compounds of Am from which the hull is built are copies of like elements' compounds, so a missing competing phase is likelier than usual.", "A partly filled 5f shell has several states in r²SCAN, and a calculation can end in one that is up to 0.1 eV per atom above the lowest, with another gap and another ranking of the magnetic orders. In our tests, r²SCAN's volumes for metals with moments on americium ran from 4 to 15% too large. In our tests against measurement, r²SCAN bound trivalent americium too weakly, by about 0.8 eV for each Am atom, and tetravalent by 0.4. So it can make americium divalent where it really isn't.", "The ground state's moments on americium are the spins alone, without the orbital moments that spin–orbit coupling brings. In trivalent americium, the usual kind, the orbital moment cancels the spin, so americium may really have no moment.", "DFT can miss strong correlation in the 5f bands of americium, so the real states at the Fermi level may be quite different.", "r²SCAN can give a metal moments that are too large, or that the real one lacks, and can choose the wrong order."], "structure": {"cell": {"a": 5.653, "b": 16.749, "c": 5.649}, "sites": [["Ac", "2a", 0, 0, 0], ["Ac", "4i", 0, 0.3333, 0], ["Ac", "4j", 0, 0.1667, 0.5], ["Am", "2c", 0.5, 0, 0.5]], "relaxed_in": "r²SCAN", "starting_structure": "a guess, made by putting other elements into another crystal's structure, with its cell estimated from like compounds, by learned potentials and a fit to DFT's volumes"}, "values": {"filled_shells": {"Ac 6d": {"electrons_per_atom": 2.2, "centre_eV": -1.08, "lower_mark_eV": -4.5, "upper_mark_eV": -0.2}, "Ac 5f": {"electrons_per_atom": 0.2, "centre_eV": -0.8, "lower_mark_eV": -1.8, "upper_mark_eV": -0.1}, "Am 6d": {"electrons_per_atom": 1.8, "centre_eV": -1.12, "lower_mark_eV": -7.4, "upper_mark_eV": -0.2}, "Am 5f": {"electrons_per_atom": 6.7, "centre_eV": -0.86, "lower_mark_eV": -1.0, "upper_mark_eV": -0.7}}, "states_at_the_fermi_level_per_eV_per_atom": 1.16, "mean_states_per_eV_per_atom_in_ranges_from_the_fermi_level": {"−1.5 to 0 eV": 1.99, "−0.3 to 0 eV": 1.2, "0 to 0.3 eV": 1.09, "0 to 1.5 eV": 1.5}, "shares_at_the_fermi_level_percent": {"Ac 6d": 67, "Am 6d": 12, "Ac 5f": 9, "Am 5f": 5, "the rest": 8}, "states_at_the_fermi_level_per_eV_per_atom_of_its_element": {"Ac 6d": 0.93, "Ac 5f": 0.12, "Am 6d": 0.82, "Am 5f": 0.31}}, "ground_state": {"method": "r²SCAN", "program": "our DFT code", "energy_above_hull_meV_per_atom": 1, "magnetic_order": "ferromagnetic"}, "notes_on_the_results": {"notes": ["Within 1.5 eV of the Fermi level the density of states, per eV and atom and averaged over about 0.1 eV, is highest (4.95) at −0.90 eV. It stays above half of that from −1.03 to −0.68 eV. Within 1.5 eV of the Fermi level it is lowest (1.06) at +0.10 eV."]}, "run_times": {"this_property": ["Our DFT code, r²SCAN single point with density of states (6 atoms, 7×7×7 k-mesh, 12×12×12 k-mesh for the density of states, spin-polarised): 2.5 min on 16 vCPUs (Intel Xeon)."]}}